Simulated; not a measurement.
{"formula": "NaC6O2Br4", "space_group": "P2_1/c", "property": "band gap and magnetic moments under pressure", "method": {"name": "r²SCAN+rVV10, from cells of slightly less and more volume with the shape and atoms relaxed, at 0 K", "program": "dft", "known_error": "In our tests of r²SCAN on nine mostly stiff crystals without moments, the gap's dE/d ln V was on average 1.0 eV from the measured one and its dE/dP 7 meV per GPa, though a soft crystal's error per GPa can be many times that, and those tests say nothing of a magnet's slopes."}, "notes": ["Its molecules, chains or layers are only weakly bound to one another, so the modulus, and any slope per GPa, is rough.", "The remaining notes are on the crystal's structure and ground state.", "r²SCAN+rVV10 can choose the wrong magnetic order, or give one to a crystal that really has none."], "caution": "Some of these results are doubtful; see the notes after them.", "structure": {"cell": {"a": 8.131, "b": 3.673, "c": 16.388, "beta": 111.8}, "sites": [["Na", "2a", 0, 0, 0], ["C", "4e", 0.3118, 0.0057, 0.4835], ["C", "4e", 0.3796, 0.6337, 0.9194], ["C", "4e", 0.4429, 0.1415, 0.5646], ["O", "4e", 0.1492, 0.0063, 0.4699], ["Br", "4e", 0.2072, 0.706, 0.3131], ["Br", "4e", 0.3537, 0.183, 0.1479]], "relaxed_in": "r²SCAN+rVV10", "starting_structure": "a measured one from the Crystallography Open Database"}, "values": {"gap_slope_with_pressure_meV_per_GPa": -44.6, "gap_slope_with_log_volume_eV": 0.72, "least_direct_gap_slope_with_log_volume_eV": 0.73, "log_moment_slope_with_log_volume": 0.95, "hydrostatic_bulk_modulus_GPa": 16.1}, "ground_state": {"method": "r²SCAN+rVV10", "program": "dft", "energy_above_hull_meV_per_atom": 324, "band_gap_eV": 0.58, "magnetic_order": "antiferromagnetic"}, "notes_on_the_results": {"notes": ["With 2% less and more volume (steps of 0.02 in ln V), and the shape and atoms relaxed, in the same magnetic order, the pressure changes by +0.35 and −0.30 GPa, which is a bulk modulus of 16.1 GPa. Each 1% of volume changes a by 0.15%, b by 0.32% and c by 0.41%, and the angles too.", "The r²SCAN+rVV10 gap changes by −15 meV when squeezed and by +14 meV when stretched, so dE/d ln V is 0.72 eV and dE/dP is −44.6 meV per GPa.", "The gap stays direct, so the least direct gap has nearly the same slope.", "The integral of the spin density's size, which is 0.07 μB per atom, changes by −1.93% when squeezed and by +1.85% when stretched, so d ln m/d ln V is 0.95.", "A slope of under 1 eV in the volume is within the method's error, so even its sign is unsure.", "The remaining notes are on the crystal's structure and ground state.", "Where a spin is spread over several atoms, as here, the gap in r²SCAN+rVV10 was typically about half of HSE06's in our tests."]}, "run_times": {"this_property": ["r²SCAN+rVV10 relaxation in a fixed cell, 11 runs (52 atoms, 50 k-points, spin-polarised): from 69 s (1 step) to 4.5 min (6 steps) on 16 vCPUs (AMD EPYC), summing to 28 min.", "r²SCAN+rVV10 single point with band energies, 3 runs (52 atoms, 50 k-points, spin-polarised): from 80 s (bands at 31 k-points) to 90 s (bands at 49 k-points) on 16 vCPUs (AMD EPYC), summing to 4.2 min.", "Together these used 8.6 vCPU-hours."]}}